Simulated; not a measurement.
{"material": "Sc₃In on GaN(000-1)", "family": "contacts to nitride semiconductors", "design": {"semiconductor": "GaN", "face": "(000-1)", "contact": "Sc3In"}, "name": "Sc₃In on GaN(000-1)", "semiconductor": "GaN", "semiconductor_face": "(000-1)", "contact": "Sc3In", "contact_structure": "relaxed from COD 2310365", "contact_space_group": "P6_3/mmc", "spin": "none, so any magnetic order is left out", "terminating_element": null, "segregated_element": null, "method": "Periodic cells of alternating semiconductor and contact, each with two interfaces and its own orientation of the contact, which takes the strain. The learned potential PET-MAD chose each cell's endings and arrangement. Our DFT code then relaxed all but the semiconductor's middle in r²SCAN (PAW, 480 eV). A barrier joins r²SCAN's Fermi level to the bulk's HSE06 band edges through the electrostatic potential in that middle, with spin–orbit coupling in the valence edge. It is the named face's, and the interface energy is the mean of that face's and the opposite one's. The interface energy is against the bulk semiconductor and the strained contact, whose strain energy is the learned potential's, at the chemical potentials given, which are in the middle of any range that is left free, and against the pure element for any added atoms. That with no reservoir has each cell at the potentials that favour it least, of those that the two crystals allow. A relaxation has settled once its forces are under 0.12 eV/Å and the next step promises under 0.03 eV, or once they are under 0.35 eV/Å and two steps have gained under 0.03 eV.", "check_against_measurements": {"summary": "This method failed its comparison with measurements on such contacts. Against published electron barriers of 13 contacts on GaN and AlN, it was 1.16 eV off (root mean square), though studies of n-type and p-type layers differ by more than that among themselves. Within one study, the difference between two contacts was 1.00 eV off, which is worse than the 0.42 eV of predicting none. AlGaN₂, BN, most compounds and interface energies are unchecked. That comparison came before the search was made to favour stoichiometric faces, and a rerun of most of its cases was still worse than predicting none. The calculated gaps of GaN and AlN are 3.15 and 5.61 eV, against a measured 3.43 (Liu et al., MRS Proceedings) and 6.02 (Physical Review B 82, 075208, 2010). So these values are this method's, and aren't known to be a real contact's.", "properties": {}}, "notes": ["on this polar face the barrier is rough, as the potential's slope in the semiconductor's middle is followed in a straight line to the face", "every interface is clean and at 0 K; the search lets the outer 3 to 4 Å of each crystal mix, which for a reactive metal can take up most or all of the contact, as that may be only 11 Å thick", "the search is short and can miss the lowest arrangement, and the barriers have no image lowering or band bending", "the k-mesh is shifted to leave out the zone's centre, so states at a band's very edge aren't sampled; a negative barrier means that the Fermi level lies in the band, and its size is rough", "VASP supplied the band edges' small steps from the k-mesh to the true extrema, and the spin–orbit shift", "in choosing the cells, any more or less N than a stoichiometric face has was priced at whichever end of the semiconductor's range of chemical potentials favours it least", "the search could add or remove outer atoms, so the element that meets the contact needn't be the one that usually ends this face"], "caution": "Some of these results are doubtful; see the notes after them.", "electron_barrier_eV": 1.83, "hole_barrier_eV": 1.32, "hse06_band_gap_eV": 3.15, "interface_energy_J_per_m2": -2.19, "interface_energy_with_no_reservoir_J_per_m2": -1.57, "values_are": "means over the cells", "cells_without_a_result": 0, "barrier_standard_error_eV": 0.27, "barrier_standard_error_is": "from the 0.27 eV by which such a contact's cells usually scatter", "chemical_potentials_against_the_elements_eV": {"Ga": -0.65, "N": -0.65, "Sc": -0.24, "In": -0.73}, "cells": [{"contact_face": "(0001)", "contact_strains_percent": [-0.9, -0.9], "area_angstrom2": 35.2, "formula": "Ga33In6N35Sc24", "electron_barrier_eV": 1.83, "hole_barrier_eV": 1.32, "interface_energy_J_per_m2": -2.19, "rough_electron_barrier_at_the_opposite_face_eV": 0.96, "depth_of_the_deepest_atom_whose_bonding_differs_from_the_bulks_angstrom": 5.2, "k_mesh": [6, 6, 1], "largest_force_eV_per_angstrom": 0.072, "relaxation_settled": true, "thickest_mixed_layer_angstrom": 3.1, "contact_atoms": 30, "contact_atoms_over_3.6_angstrom_from_the_semiconductors": 16, "structure_from_the_learned_potential": {"lattice_angstrom": [[6.377, 0.0, 0.0], [3.188, 5.523, 0.0], [1.365, -1.637, 43.073]], "species": ["In", "Sc", "Sc", "Sc", "In", "Sc", "Sc", "N", "Sc", "N", "N", "Sc", "Sc", "N", "Ga", "N", "Ga", "N", "N", "Ga", "Ga", "Ga", "Ga", "Ga", "Ga", "N", "N", "N", "N", "Ga", "Ga", "Ga", "Ga", "N", "N", "N", "N", "Ga", "Ga", "Ga", "Ga", "N", "N", "N", "N", "Ga", "Ga", "Ga", "Ga", "N", "N", "N", "N", "Ga", "Ga", "Ga", "Ga", "N", "N", "N", "N", "Ga", "Ga", "Ga", "Ga", "N", "N", "N", "N", "Ga", "Ga", "Ga", "Ga", "Ga", "Sc", "N", "Sc", "N", "Sc", "Sc", "N", "Sc", "N", "Sc", "Sc", "In", "In", "Sc", "Sc", "Sc", "In", "Sc", "Sc", "Sc", "In", "Sc", "Sc", "Sc"], "cartesian_positions_angstrom": [[5.492, 4.884, -15.912], [3.87, 2.183, -15.874], [7.105, 2.203, -15.904], [8.682, 4.975, -15.534], [2.286, 2.883, -13.47], [5.484, 2.833, -13.063], [3.311, 0.542, -11.8], [5.204, 1.353, -11.581], [0.434, 0.051, -11.127], [5.598, 4.206, -11.583], [1.992, 1.276, -10.243], [7.763, 3.208, -10.65], [4.742, 2.884, -10.148], [3.057, 4.112, -9.832], [2.073, 1.205, -8.346], [8.015, 2.809, -7.415], [3.159, 4.027, -7.866], [4.755, 2.892, -7.488], [3.28, 0.047, -7.463], [5.042, 0.915, -8.043], [6.442, 3.729, -8.191], [-0.004, -0.017, -5.558], [1.587, 2.746, -5.476], [3.19, 0.013, -5.507], [4.785, 2.782, -5.511], [4.795, 0.932, -4.897], [6.379, 3.693, -4.884], [1.58, 0.902, -4.888], [3.183, 3.671, -4.862], [4.783, 0.92, -2.917], [6.377, 3.682, -2.917], [1.594, 0.92, -2.917], [3.188, 3.682, -2.917], [0.0, 0.0, -2.277], [1.594, 2.761, -2.277], [3.188, 0.0, -2.277], [4.783, 2.761, -2.277], [0.0, 0.0, -0.32], [1.594, 2.761, -0.32], [3.188, 0.0, -0.32], [4.783, 2.761, -0.32], [4.783, 0.92, 0.32], [6.377, 3.682, 0.32], [1.594, 0.92, 0.32], [3.188, 3.682, 0.32], [4.783, 0.92, 2.277], [6.377, 3.682, 2.277], [1.594, 0.92, 2.277], [3.188, 3.682, 2.277], [0.0, 0.0, 2.917], [1.594, 2.761, 2.917], [3.188, 0.0, 2.917], [4.783, 2.761, 2.917], [0.007, 0.009, 4.888], [1.602, 2.754, 4.873], [3.184, 0.012, 4.874], [4.775, 2.76, 4.862], [4.776, 0.93, 5.497], [6.373, 3.68, 5.49], [1.603, 0.928, 5.529], [3.19, 3.678, 5.499], [6.371, 3.673, 7.421], [4.825, 0.904, 7.456], [3.19, 3.743, 7.458], [1.556, 0.903, 7.527], [6.364, 0.005, 8.061], [6.386, 5.511, 8.077], [7.972, 2.778, 8.094], [4.774, 2.762, 8.111], [6.72, 5.273, 9.945], [7.988, 3.118, 9.996], [4.808, 2.792, 10.03], [2.877, 1.669, 11.469], [4.79, 4.74, 11.612], [5.314, 0.485, 12.182], [8.082, 4.595, 13.678], [3.378, 3.42, 13.742], [6.196, 1.619, 13.71], [1.733, 0.792, 13.86], [6.368, 3.604, 14.168], [4.348, 4.709, 15.199], [5.32, 0.463, 15.223], [3.334, 1.593, 15.298], [3.848, 3.16, 16.681], [2.272, 0.336, 16.718], [6.955, 3.164, 17.05], [3.667, 1.392, 19.489], [8.472, 4.17, 19.335], [6.866, 1.362, 19.345], [5.294, 4.119, 19.531], [6.865, 3.23, 22.052], [5.257, 0.464, 21.987], [3.647, 3.22, 22.063], [2.075, 0.48, 22.055], [3.672, 1.393, 24.603], [8.454, 4.13, 24.693], [6.84, 1.406, 24.569], [5.245, 4.127, 24.699]]}, "structure_relaxed_in_r2scan": {"lattice_angstrom": [[6.377, 0.0, 0.0], [3.188, 5.523, 0.0], [1.39, -1.671, 43.077]], "species": ["In", "Sc", "Sc", "Sc", "In", "Sc", "Sc", "N", "Sc", "N", "N", "Sc", "Sc", "N", "Ga", "N", "Ga", "N", "N", "Ga", "Ga", "Ga", "Ga", "Ga", "Ga", "N", "N", "N", "N", "Ga", "Ga", "Ga", "Ga", "N", "N", "N", "N", "Ga", "Ga", "Ga", "Ga", "N", "N", "N", "N", "Ga", "Ga", "Ga", "Ga", "N", "N", "N", "N", "Ga", "Ga", "Ga", "Ga", "N", "N", "N", "N", "Ga", "Ga", "Ga", "Ga", "N", "N", "N", "N", "Ga", "Ga", "Ga", "Ga", "Ga", "Sc", "N", "Sc", "N", "Sc", "Sc", "N", "Sc", "N", "Sc", "Sc", "In", "In", "Sc", "Sc", "Sc", "In", "Sc", "Sc", "Sc", "In", "Sc", "Sc", "Sc"], "cartesian_positions_angstrom": [[5.487, 4.925, -15.888], [3.848, 2.223, -15.862], [7.062, 2.258, -15.907], [8.647, 5.047, -15.487], [2.262, 2.87, -13.498], [5.491, 2.849, -13.054], [3.319, 0.557, -11.837], [5.214, 1.362, -11.632], [0.451, 0.122, -11.012], [5.572, 4.241, -11.58], [2.068, 1.329, -10.252], [7.812, 3.25, -10.615], [4.753, 2.861, -10.141], [3.095, 4.12, -9.803], [2.1, 1.233, -8.349], [8.034, 2.826, -7.407], [3.179, 4.045, -7.835], [4.76, 2.907, -7.48], [3.305, 0.06, -7.48], [5.044, 0.936, -8.123], [6.449, 3.728, -8.191], [-0.007, -0.036, -5.547], [1.59, 2.738, -5.48], [3.198, 0.012, -5.529], [4.793, 2.778, -5.52], [4.799, 0.927, -4.891], [6.385, 3.694, -4.877], [1.581, 0.892, -4.891], [3.188, 3.658, -4.848], [4.783, 0.92, -2.917], [6.377, 3.682, -2.917], [1.594, 0.92, -2.917], [3.188, 3.682, -2.917], [0.0, 0.0, -2.277], [1.594, 2.761, -2.277], [3.188, 0.0, -2.277], [4.783, 2.761, -2.277], [0.0, 0.0, -0.32], [1.594, 2.761, -0.32], [3.188, 0.0, -0.32], [4.783, 2.761, -0.32], [4.783, 0.92, 0.32], [6.377, 3.682, 0.32], [1.594, 0.92, 0.32], [3.188, 3.682, 0.32], [4.783, 0.92, 2.277], [6.377, 3.682, 2.277], [1.594, 0.92, 2.277], [3.188, 3.682, 2.277], [0.0, 0.0, 2.917], [1.594, 2.761, 2.917], [3.188, 0.0, 2.917], [4.783, 2.761, 2.917], [0.011, 0.015, 4.885], [1.601, 2.754, 4.872], [3.182, 0.016, 4.879], [4.782, 2.755, 4.86], [4.78, 0.927, 5.504], [6.374, 3.682, 5.491], [1.602, 0.933, 5.539], [3.196, 3.679, 5.478], [6.378, 3.68, 7.422], [4.824, 0.89, 7.471], [3.199, 3.74, 7.42], [1.552, 0.92, 7.548], [6.369, -0.009, 8.082], [6.373, 5.516, 8.082], [7.98, 2.805, 8.097], [4.783, 2.755, 8.104], [6.623, 5.268, 9.962], [8.17, 3.354, 9.957], [4.648, 2.858, 9.999], [2.845, 1.696, 11.468], [4.784, 4.677, 11.629], [5.284, 0.405, 12.229], [8.111, 4.549, 13.721], [3.405, 3.368, 13.821], [6.198, 1.565, 13.727], [1.732, 0.752, 13.872], [6.393, 3.56, 14.166], [4.361, 4.69, 15.26], [5.315, 0.446, 15.268], [3.296, 1.598, 15.318], [3.862, 3.126, 16.759], [2.272, 0.334, 16.738], [6.986, 3.164, 17.021], [3.66, 1.399, 19.474], [8.467, 4.183, 19.291], [6.852, 1.373, 19.29], [5.292, 4.123, 19.564], [6.857, 3.22, 22.024], [5.219, 0.466, 21.957], [3.637, 3.19, 22.075], [2.061, 0.455, 22.077], [3.68, 1.412, 24.638], [8.453, 4.152, 24.683], [6.847, 1.424, 24.545], [5.276, 4.115, 24.746]]}}], "notes_on_the_results": {"notes": ["in cell 1 one or more of the contact's atoms have at least four N neighbours, as in their nitride, which the mixed layer's thickness can miss; the barrier is that of this reacted interface", "in its cell the two crystals have mixed, so the interface isn't abrupt: the barrier there is that of the mixed layer found, and not of the contact's own crystal and face, and the interface energy includes the heat of that reaction, as far as this thin cell and short search let it go", "the search could add or remove atoms at the chemical potentials given, as if from a reservoir, and the interface energy includes what that gained; had the two crystals been their only source, with pure elements left over, the same cells would give −1.57 J/m², or less if those elements reacted in turn"]}, "run_times": ["structure search with the learned potential PET-MAD, 2 runs (95 to 98 atoms): 278 to 467 s each on 16 vCPUs (AMD EPYC, Intel Xeon).", "r²SCAN relaxation in our DFT code (98 atoms): 108 s on 16 vCPUs (AMD EPYC).", "r²SCAN single point in our DFT code (98 atoms): 839 s on 16 vCPUs (Intel Xeon)."]}